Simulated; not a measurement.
{"material": "amorphous Zr₈₅La₁₅ oxynitride with 20% N", "nominal_atomic_percent": {"La": 5.45, "N": 12.73, "O": 50.91, "Zr": 30.91}, "how_its_cells_were_made": "The learned potential PET-MAD-S 1.6 cooled 6 melts of about 100 atoms (starting temperature 3800 to 4400 K) at 84 to 290 K/ps, with its pressure corrected to DFT's, to 45% of their starting temperature, and then to 300 K in a few ps. VASP, in r²SCAN+rVV10 without spin, then relaxed each glass's atoms and volume at 0 K. Springs kept the hot anions from pairing. So fast a quench leaves more disorder than a real glass has, and the composition may really crystallise or unmix.", "cell": "Number 3 of 6. One cell's values scatter about the glass's.", "atoms_in_the_cell": {"La": 5, "N": 13, "O": 50, "Zr": 31}, "structure": {"method": "A learned potential's quench, last relaxed in r²SCAN+rVV10 by our DFT code.", "cubic_cell_side_angstrom": 11.085, "positions_angstrom": {"La": [[7.73, 10.64, 7.83], [3.35, 0.42, 8.41], [10.19, 9.28, 10.06], [2.91, 10.34, 4.29], [9.35, 6.89, 6.95]], "N": [[7.16, 1.55, 4.34], [1.75, 0.13, 6.11], [4.9, 6.68, 7.31], [3.8, 3.85, 4.21], [5.36, 6.43, 4.55], [0.19, 8.15, 2.97], [10.9, 0.29, 3.54], [10.84, 8.33, 5.57], [8.25, 10.23, 3.35], [0.66, 7.83, 0.18], [1.17, 1.54, 10.84], [0.84, 5.01, 2.51], [10.61, 5.32, 0.06]], "O": [[8.99, 8.21, 0.98], [2.67, 5.12, 6.95], [7.77, 5.15, 8.13], [6.33, 3.99, 5.15], [4.82, 3.65, 7.51], [1.86, 2.89, 8.33], [9.97, 10.89, 5.98], [5.23, 4.74, 9.9], [0.85, 10.81, 8.76], [9.85, 10.89, 0.86], [2.42, 8.34, 6.09], [7.79, 7.39, 5.07], [3.91, 9.2, 8.85], [4.64, 0.75, 3.68], [0.93, 3.2, 5.02], [9.62, 6.94, 9.35], [0.23, 5.65, 5.45], [7.6, 2.16, 7.48], [10.64, 2.4, 7.12], [10.85, 5.06, 8.21], [5.65, 7.52, 10.41], [6.61, 6.65, 2.15], [10.12, 3.03, 10.11], [5.65, 0.72, 8.46], [10.02, 2.36, 1.61], [8.78, 4.8, 5.31], [4.09, 2.4, 9.72], [6.73, 4.05, 2.5], [2.39, 4.0, 11.06], [3.89, 0.04, 10.86], [7.57, 0.96, 1.44], [1.85, 2.37, 2.08], [3.82, 8.41, 1.01], [9.21, 5.66, 2.93], [4.48, 3.01, 1.62], [6.52, 10.05, 5.95], [9.61, 2.57, 4.42], [9.38, 0.62, 9.4], [4.19, 5.76, 1.76], [7.43, 2.94, 10.31], [7.56, 5.64, 10.83], [7.06, 10.03, 10.47], [0.99, 8.0, 8.33], [5.95, 9.45, 1.94], [7.18, 7.98, 7.73], [4.93, 9.04, 4.34], [9.67, 9.23, 7.88], [2.81, 7.74, 3.36], [2.64, 6.18, 9.36], [2.01, 10.45, 1.94]], "Zr": [[3.38, 4.28, 9.02], [7.82, 9.78, 1.28], [7.29, 5.67, 3.94], [2.88, 4.3, 2.46], [8.77, 1.65, 11.03], [4.88, 7.59, 2.74], [6.03, 7.95, 5.92], [0.9, 4.08, 6.87], [0.61, 6.46, 9.73], [6.08, 2.66, 8.79], [5.04, 9.38, 10.76], [10.29, 6.76, 1.57], [1.18, 7.26, 4.64], [9.03, 4.87, 9.74], [6.31, 10.65, 4.06], [1.9, 8.48, 1.61], [0.14, 1.61, 8.97], [7.99, 2.94, 5.73], [4.53, 4.94, 5.84], [0.51, 0.67, 1.6], [3.21, 1.85, 0.39], [6.35, 6.49, 8.89], [0.48, 3.61, 0.65], [8.82, 1.2, 3.08], [3.1, 7.6, 7.91], [0.47, 9.63, 7.01], [5.42, 2.72, 3.52], [5.97, 5.07, 0.89], [10.55, 4.42, 3.99], [10.06, 9.54, 4.1], [0.19, 1.27, 5.4]]}}, "density": {"method": "The volume that VASP's r²SCAN+rVV10 gave after the learned potential's quench.", "known_error": "It was 4% from the measured density (root mean square) in 45 oxide glasses and dense films.", "g_per_cm3": 5.49}, "thermal_conductivity": {"method": "Calculated by the harmonic theory of Allen and Feldman, in r²SCAN+rVV10 without spin, by our plane-wave PAW DFT code. That relaxed the cell's atoms again at its volume, to 0.003 eV/Å, and found its force constants by perturbation theory, at 500 eV and Γ. They were interpolated to 4×4×4 wavevectors, with the long-ranged forces of the Born charges. A mode's diffusivity sums its couplings to the others by the heat flux, and we gave that sum's delta function a Gaussian's standard deviation of 1.1 meV, which is four spacings of the lower half of the modes. The modes have Bose–Einstein statistics, and the structure is frozen at every temperature. Anharmonicity, the long free paths of sound waves, any electrons' heat and a film's interfaces are left out.", "known_error": "It usually reads low, and it failed its check on films. For about 55 bulk oxide glasses at room temperature, it gave a median 0.8 of the measured value, and 0.65 to 1.1 for eight in ten. About a quarter of those were measured as diffusivities, which we multiplied by our own heat capacities. For 19 oxide and nitride films the median was 0.8 too, but that range was 0.5 to 1.6, and it predicted the changes between one laboratory's films no better than assuming none. In–Zn and In–Ga–Zn oxides read 0.45 to 0.75, and no oxide of Hf or Zr could be checked. Other temperatures are nearly unchecked, and the cold values can be much lower still, as Si₃N₄'s was at 100 K.", "at_300_k_w_per_m_k": 0.887, "along_x_y_and_z_at_300_k_w_per_m_k": [0.913, 0.875, 0.874], "by_temperature_w_per_m_k": {"100 K": 0.436, "150 K": 0.613, "200 K": 0.739, "250 K": 0.826, "300 K": 0.887, "400 K": 0.961, "500 K": 1.0, "600 K": 1.02}}, "dielectric_response": {"method": "Perturbation theory in r²SCAN+rVV10 by our DFT code, on a shifted 2×2×2 mesh, with the ions' part from the harmonic modes at Γ. One soft mode can dominate that part in a cell.", "known_error": "These weren't themselves checked against measurements. In 356 oxide cells both constants were a median 2% above those of a method in VASP, whose static constant erred by about 25% against measured oxides. That one was 1.6 to 1.8 times too high for five of nine films with much La or Zr, and only 0.4 to 0.6 of the four highest measured constants, those of Nb₂O₅, SrTa₂O₆, LaLuO₃ and a bismuth borate.", "electronic_dielectric_constant": 5.14, "static_dielectric_constant": 24.7, "mean_born_charges_e": {"La": 4.37, "N": -3.34, "O": -2.66, "Zr": 4.99}}, "notes_on_the_results": {"remarks": ["1 of the 6 melts showed Bragg peaks at first, and ended amorphous only when cooled again, faster."]}, "run_times": ["r²SCAN+rVV10 relaxation, perturbation theory with a field and Allen–Feldman sums in our DFT code (99 atoms): 590 s on 16 vCPUs (AMD EPYC)."]}